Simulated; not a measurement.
{"formula": "LaTe", "space_group": "Fm-3m", "property": "the elastic constants, and the bulk, shear and Young's moduli", "method": {"name": "small strains, starting from the crystal as relaxed in BEEF-vdW", "program": "VASP 6.6.1", "run_in": "BEEF-vdW", "as_run": ["VASP strained the relaxed crystal, in BEEF-vdW."], "in_general": "The cell is strained slightly along each independent direction, its atoms are relaxed, and the elastic constants are read from the stresses, in the ground state's own method and magnetic order. The moduli are Hill's means for a dense polycrystal at 0 K. They say how a perfect crystal gives at first, and nothing of when it yields or breaks. Our DFT code, VASP or ABINIT gives the forces and stresses, and our own scripts fit the constants to them. Outside our DFT code they also relax the atoms, and they correct VASP's stress for its cutoff."}, "notes": ["VASP strained the relaxed crystal, in BEEF-vdW."], "caution": "Some of these results are doubtful; see the notes after them.", "structure": {"cell": {"a": 6.522}, "sites": [["La", "4a", 0, 0, 0], ["Te", "4b", 0.5, 0.5, 0.5]], "relaxed_in": "BEEF-vdW", "starting_structure": "a measured one from the Crystallography Open Database"}, "values": {"bulk_modulus_in_GPa": 52, "shear_modulus_in_GPa": 21, "Young's_modulus_in_GPa": 57}, "notes_on_the_results": {"notes": ["Elastic constants in GPa (atoms relaxed under strains of about 2%): C₁₁ = 134, C₁₂ = 11.1, C₄₄ = 8.7.", "A polycrystal, by Hill's mean: bulk modulus 52.0 GPa, shear modulus 21.5 GPa, Young's modulus 56.7 GPa, Poisson's ratio 0.32. The crystal is so anisotropic that the mean is only a rough guide, since Reuss's and Voigt's bounds put the shear modulus between 13.2 and 29.8 GPa."]}, "run_times": {"this_calculation": ["The learned potential PET-OMat, finite-difference Hessian to precondition DFT's relaxation, 2 runs (2 atoms): 1 to 2 s each on 4 vCPUs (AMD EPYC).", "VASP, BEEF-vdW relaxation in a fixed cell for the elastic constants, 2 runs (2 atoms, 18×18×18 k-mesh, 1 step): 90 s to 1.9 min each on 16 vCPUs (AMD EPYC).", "Together these used 55 vCPU-minutes."]}}